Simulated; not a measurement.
{"formula": "V3W", "space_group": "Immm", "property": "relaxed structure and formation energy", "method": {"name": "r²SCAN", "program": "dft", "known_error": "On alloys and other crystals with few anions or none in our tests, it missed measured formation enthalpies by 0.05 eV per atom and volumes by 1.5% on average. Its competing phases and elements may have used one too. Put on one zero, their energies agreed within 0.13 meV per atom in nine of ten, but about one magnetic run in fifty ended in another state."}, "notes": ["A learned potential took the relaxation's first steps, and DFT finished it. No distortion of lower symmetry was looked for, except any that an order of spins or orbitals brings, so the crystal may be unstable against one.", "The values with spin–orbit coupling rest on a further run, with no atom moved. All the others leave it out.", "The hull is built from a list of measured and predicted phases of these elements, in the same method. Most of those were relaxed by a learned potential and then loosely by DFT, which in a few left the potential's cell as it was.", "In our tests the cohesive energies of 22 transition metals missed by 0.4 eV per atom on average, and a compound carries its elements' errors in proportion.", "The states at the Fermi level are averaged over about 0.1 eV.", "A label such as V1 counts that element's sites, in the structure's order.", "The formation energy is relative to bcc V and bcc W."], "caution": "Some of these results are doubtful; see the notes after them.", "values": {"formation_energy_eV_per_atom": -0.044, "energy_above_hull_meV_per_atom": 4, "cohesive_energy_eV_per_atom": 5.54, "band_gap_eV": 0.0, "states_at_fermi_level_per_eV_per_atom": 1.27, "unenhanced_sommerfeld_coefficient_mJ_per_K2_per_mol_of_atoms": 2.99, "density_g_per_cm3": 10.05, "volume_Å3_per_atom": 13.91, "magnetic_order": "none", "list_of_orders": [{"order": "parallel spins (0.2 μB on V)", "energy_meV_per_magnetic_atom": -0.7}, {"order": "no moments", "energy_meV_per_magnetic_atom": 0}], "formation_energy_with_spin_orbit_eV_per_atom": -0.039, "band_gap_with_spin_orbit_eV": 0.0, "states_at_fermi_level_with_spin_orbit_per_eV_per_atom": 1.26, "dimensions_of_bonding": 3, "is_polar": false, "nearest_neighbours_Å": {"V–W": 2.6, "V–V": 2.63}, "neighbours": {"V1": "10 V (4 at 2.63, 4 at 3.02 and 2 at 3.04 Å) and 4 W at 2.63 Å", "V2": "4 W (2 at 2.60 and 2 at 3.04 Å) and 10 V (6 at 2.63, 2 at 3.02 and 2 at 3.04 Å)", "W": "12 V (4 at 2.60, 4 at 2.63 and 4 at 3.04 Å) and 2 W at 3.04 Å"}, "lowest_mixture_of_other_formulas": [{"formula": "V9W", "space_group": "P2_1/m", "share_of_atoms": 0.625, "formation_energy_eV_per_atom": -0.027, "structure_is_by_analogy": true}, {"formula": "VW", "space_group": "Imma", "share_of_atoms": 0.375, "formation_energy_eV_per_atom": -0.083, "structure_is_from": "OQMD"}], "energy_above_that_mixture_meV_per_atom": 4}, "structure": {"cell": {"a": 3.038, "b": 4.304, "c": 8.511}, "sites": [["V", "2a", 0, 0, 0], ["V", "4j", 0.5, 0, 0.2517], ["W", "2c", 0.5, 0.5, 0]], "relaxed_in": "r²SCAN", "before_relaxation": {"source": "a calculated one, made by putting other elements into a structure from the Materials Project or the Crystallography Open Database and relaxing it with the learned potential PET-OMat", "space_group": "Immm", "cell": {"a": 3.057, "b": 4.279, "c": 8.64}, "sites": [["V", "2a", 0, 0, 0], ["V", "4j", 0.5, 0, 0.251], ["W", "2c", 0.5, 0.5, 0]]}}, "notes_on_the_results": {"notes": ["Another structure of this formula, one built by analogy with a form of V₃Mo, in space group Fm-3m, lies 3 meV per atom below the crystal, which counts as a tie, and has nearly the same volume.", "This is the lowest state found from nine collinear starts. The list's distances and energies, per V, are from rougher runs with fewer k-points, on the structure relaxed from parallel spins. With the two compared states relaxed and with the full k-points, the lowest of them loses its moments."]}, "run_times": {"relaxation_and_ground_state": ["The learned potential PET-OMat, first guess at the structure, which DFT may not use (4 atoms): 9 s on 4 vCPUs (AMD EPYC).", "r²SCAN single point, 13 runs: from 6 s (4 atoms, 512 k-points, spin-polarised, light settings) to 44 s (8 atoms, 256 k-points, spin-polarised, light settings) on 4 vCPUs, summing to 3.5 min.", "r²SCAN relaxation, 5 runs (4 atoms): from 8 s (648 k-points, spin-polarised, 6 steps) to 51 s (3,840 k-points, spin-polarised, 6 steps) on 16 vCPUs, summing to 1.9 min.", "r²SCAN single point with band energies (4 atoms, 960 k-points, bands at 588 k-points): 15 s on 4 vCPUs (AMD EPYC).", "r²SCAN single point with density of states (4 atoms, 3,087 k-points): 11 s on 4 vCPUs (AMD EPYC).", "r²SCAN+SOC single point with density of states (4 atoms, 3,087 k-points): 40 s on 16 vCPUs (AMD EPYC).", "Together these used 57 vCPU-minutes."]}}